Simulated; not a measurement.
{"formula": "Y2S3", "space_group": "P2_1/m", "property": "relaxed structure and ground state", "method": {"name": "RPBE", "program": "dft", "in_general": "The crystal is relaxed with density functional theory in a plane-wave PAW code, using RPBE, a GGA functional, with spin. DFT starts from a learned potential's guess (PET-MAD or PET-OMat) where that lies near the starting structure, and from the starting structure too where the guess goes far. A few collinear magnetic orders are tried wherever a moment survives, and the relaxation keeps the starting symmetry unless such an order lowers it. All this is at 0 K, for perfectly ordered crystals, without zero-point energy, spin–orbit coupling, a Hubbard U or long-range dispersion forces."}, "values": {"volume_Å3_per_atom": 24.76, "density_g_per_cm3": 3.67, "formation_energy_eV_per_atom": -2.036, "band_gap_eV": 1.66, "least_direct_gap_eV": 1.66, "magnetic_order": "none"}, "structure": {"cell": {"a": 10.298, "b": 4.083, "c": 17.867, "beta": 98.59}, "sites": [["Y", "2e", 0.0119, 0.25, 0.0996], ["Y", "2e", 0.3114, 0.25, 0.4801], ["Y", "2e", 0.3123, 0.25, 0.7796], ["Y", "2e", 0.3765, 0.25, 0.0706], ["Y", "2e", 0.671, 0.25, 0.7177], ["Y", "2e", 0.9515, 0.25, 0.3858], ["S", "2e", 0.1323, 0.25, 0.9695], ["S", "2e", 0.1831, 0.25, 0.3203], ["S", "2e", 0.2285, 0.25, 0.6279], ["S", "2e", 0.4497, 0.25, 0.9248], ["S", "2e", 0.4918, 0.25, 0.2315], ["S", "2e", 0.55, 0.25, 0.5752], ["S", "2e", 0.7913, 0.25, 0.8677], ["S", "2e", 0.8606, 0.25, 0.2168], ["S", "2e", 0.8838, 0.25, 0.5318]], "relaxed_in": "RPBE", "starting_structure": "a measured one from the Crystallography Open Database", "before_relaxation": {"space_group": "P2_1/m", "cell": {"a": 10.174, "b": 4.011, "c": 17.523, "beta": 98.6}, "sites": [["Y", "2e", 0.0132, 0.25, 0.102], ["Y", "2e", 0.3111, 0.25, 0.4797], ["Y", "2e", 0.3131, 0.25, 0.7798], ["Y", "2e", 0.375, 0.25, 0.0699], ["Y", "2e", 0.6711, 0.25, 0.719], ["Y", "2e", 0.9507, 0.25, 0.3847], ["S", "2e", 0.1337, 0.25, 0.9683], ["S", "2e", 0.1794, 0.25, 0.3155], ["S", "2e", 0.2326, 0.25, 0.6269], ["S", "2e", 0.4486, 0.25, 0.9243], ["S", "2e", 0.4923, 0.25, 0.232], ["S", "2e", 0.5495, 0.25, 0.5758], ["S", "2e", 0.7891, 0.25, 0.8698], ["S", "2e", 0.8629, 0.25, 0.2183], ["S", "2e", 0.8847, 0.25, 0.5333]]}}, "measured": ["Measured at 293 K: a = 10.174 Å, b = 4.011 Å, c = 17.523 Å and β = 98.60° (European Journal of Solid State and Inorganic Chemistry 29, 1015, 1992; COD 4030479). The relaxed volume is 5.1% larger. In the measured cell, the relaxed fractional coordinates put every atom within 0.09 Å of its measured place."], "notes_on_the_results": {"notes": ["Relaxed Y₂S₃: space group P2_1/m, 30 atoms in the primitive cell, 24.76 Å³ per atom, 3.67 g/cm³", "Neighbours: Y1 and Y3 have 6 S at 2.71 to 2.90 Å [YS₆ octahedron, angles 77 to 108°]. Y2 and Y6 have 7 S at 2.74 to 3.02 Å. Y4 has 7 S at 2.71 to 2.99 Å. Y5 has 6 S at 2.66 to 2.87 Å [YS₆ octahedron, angles 84 to 99°]. S1, S2 and S3 have 4 Y at 2.68 to 2.96 Å. S4 and S6 have 4 Y at 2.66 to 2.82 Å. S5 and S7 have 5 Y at 2.78 to 2.99 Å. S8 has 4 Y (2 at 2.72, 1 at 2.79 and 1 at 3.02 Å). S9 has 5 Y (1 at 2.80, 2 at 2.85 and 2 at 2.91 Å). The shortest Y–Y distance is 3.84 Å.", "Formation energy: −2.036 eV per atom, from hcp Y (space group P6_3/mmc) and orthorhombic S₈ (space group Fddd).", "Magnetism: no moments survive from a start with parallel spins.", "Band gap (RPBE): 1.66 eV, direct, at Γ."]}, "run_times": {"this_calculation": ["RPBE single point (30 atoms, 16 k-points, spin-polarised): 2.1 min on 4 vCPUs (Intel Xeon).", "RPBE single point (30 atoms, 60 k-points): 10 s on 16 vCPUs (AMD EPYC).", "RPBE relaxation (30 atoms, 16 k-points, 6 steps): 9 s on 16 vCPUs (AMD EPYC).", "RPBE single point with band energies (30 atoms, 16 k-points, bands at 52 k-points): 13 s on 16 vCPUs (AMD EPYC).", "RPBE single point with band energies (30 atoms, 16 k-points, bands at 5 k-points): 52 s on 4 vCPUs (Intel Xeon).", "Together these used 21 vCPU-minutes."]}}